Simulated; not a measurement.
{"formula": "AgHfF5", "space_group": "Immm", "property": "spin–orbit splittings at the band edges", "method": {"name": "r²SCAN with spin–orbit coupling", "program": "dft", "known_error": "In our tests on 11 semiconductors with no atom heavier than tellurium, r²SCAN's split-off energies were typically 5% under the measured ones (in Carrier and Wei, arXiv:cond-mat/0403409), while its gaps are usually too narrow, and its spin splittings have had only one test against measurement (Sakano et al., arXiv:1205.3005)."}, "notes": ["The bands, and so the gap, were made self-consistent with spin–orbit coupling, with no atom moved.", "The crystal has an inversion, which with time reversal keeps every level twofold, so no band's spins are split.", "Coordinates of k are in the reciprocal axes of the conventional cell.", "The remaining notes are on the crystal's structure and ground state.", "r²SCAN puts Cu's and Ag's filled d levels too high, so such a compound's gap is typically 1 to 2 eV too narrow, and can close."], "structure": {"cell": {"a": 4.124, "b": 6.981, "c": 8.601}, "sites": [["Ag", "2a", 0, 0, 0], ["Hf", "2c", 0.5, 0.5, 0], ["F", "2d", 0.5, 0, 0.5], ["F", "4h", 0, 0.284, 0.5], ["F", "4i", 0, 0, 0.2711]], "relaxed_in": "r²SCAN", "starting_structure": "a calculated one from the Alexandria database"}, "values": {"r²SCAN_gap_without_the_coupling_eV": 3.31, "r²SCAN_gap_with_the_coupling_eV": 3.25, "valence_top_at": "zone-boundary point k = (0.5, 0, 0.5)", "conduction_bottom_at": "Γ", "valence_spin_splitting_meV": 0, "valence_spin_splitting_coefficient_α_eV_Å": 0, "conduction_spin_splitting_meV": 0, "conduction_spin_splitting_coefficient_α_eV_Å": 0}, "ground_state": {"method": "r²SCAN", "program": "dft", "energy_above_hull_meV_per_atom": 86, "magnetic_order": "none"}, "notes_on_the_results": {"notes": ["Without the coupling, neither edge is a threefold level that lies clear of the other bands, so no split-off energy is given."]}, "run_times": {"this_property": ["r²SCAN+SOC single point with band energies (7 atoms, 80 k-points, with a search for the band edges over many further k-points): 10 s on 16 vCPUs (AMD EPYC)."]}}